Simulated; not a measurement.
{"series": "The size of Ru on a site of Ti in metals", "what_changes": "the host", "about": "These values are gathered from the members' own records, and the series may have further members that aren't given here. A pair of members is compared in the methods that have both. The methods disagree on it if two put it in opposite orders, each by more than any stated margin, and it's otherwise too close to tell if one is within that margin. Signs are counted likewise. A percentage is null where the mean size is within the margin. Agreement between methods doesn't show that they're right.", "quantities": [{"quantity": "the relaxation volume, in Å³", "methods_and_checks": ["Plane-wave PAW DFT, from supercells' stresses, with each method on its own lattice. On about 4×4×4 k-points the main method (PBEsol, or RPBE in Fe, Co and Ni) missed 63 measured volumes of solutes and vacancies in elemental metals by just over 25% of their mean size on average, with every clear sign right, which narrowly fails a mark that was set beforehand. It was worst in iron and for both vacancies that were checked, whose contractions came out about twice the measured ones. No compound was checked. The series' departures from straight lines depend on the k-mesh, and are unsure."], "members": [{"member": "C54 TiSi2", "PBEsol": -5.5, "r²SCAN": -5.9, "RPBE": -5.8}, {"member": "rock-salt TiC", "PBEsol": -1.3, "r²SCAN": -1.5, "RPBE": -1.4}, {"member": "rock-salt TiN", "PBEsol": 0.6, "r²SCAN": 0.7, "RPBE": 0.8}], "agreement": {"margin": 0.7, "all methods": {"on_each_member's_sign": {"agree": 2, "disagree": 0, "too_close_to_tell": 1}, "on_each_pair's_order": {"agree": 3, "disagree": 0}}, "r²SCAN against PBEsol": {"on_each_member's_sign": {"agree": 2, "disagree": 0, "too_close_to_tell": 1}, "on_each_pair's_order": {"agree": 3, "disagree": 0}, "mean_difference": -0.167, "mean_absolute_difference_as_percent_of_the_mean_size": 9.5, "mean_absolute_difference_in_changes_between_members_as_percent_of_their_mean_size": 8.2}, "RPBE against PBEsol": {"on_each_member's_sign": {"agree": 2, "disagree": 0, "too_close_to_tell": 1}, "on_each_pair's_order": {"agree": 3, "disagree": 0}, "mean_difference": -0.0667, "mean_absolute_difference_as_percent_of_the_mean_size": 8.1, "mean_absolute_difference_in_changes_between_members_as_percent_of_their_mean_size": 8.2}}}]}